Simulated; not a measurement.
{"property": "core-level binding energies and their shifts (XPS)", "surface": "bare Cu(110)", "species": "What this step leaves on the surface.", "step": "Dissociative adsorption, on bare Cu(110): N₂H₄ dissociates at its N–N bond", "equation": "N₂H₄ → NH₂* + NH₂*", "notation": "A star marks what is bound to the surface.", "molecules": ["N₂H₄, hydrazine"], "structure_from": "r²SCAN+rVV10 in our DFT code relaxed it, after a search with a learned potential. In that functional the step's energy is -3.30 eV, where a negative one is downhill. That doesn't show that the step occurs, and the product may have lower forms.", "series": ["Core levels after a step on several surfaces: N₂H₄ dissociates at its N–N bond, changing the surface"], "slab": "The slab was cut from the bulk crystal, with 6 atomic layers. The lowest 2 are held at the bulk's places. Here its cell has 72 Cu, 2 N and 4 H in all, on 1.08 nm², which makes 0.93 of the added species per nm².", "definition": "A binding energy is the energy that takes one electron out of that atom's core shell, with the other electrons relaxed and the nuclei held, as in the main line of an X-ray photoelectron spectrum (XPS). It counts from the Fermi level. For a shift from a gas, the clean face's work function is added. A shift is this line less the other, so that a positive one is a higher binding energy. Its initial-state part is the change in the depth of the shell's Kohn–Sham level without a hole, and its final-state part is the rest, which is negative where the hole is better screened. Satellites, multiplets and vibrations are left out.", "method": "Plane-wave PAW DFT in VASP 6.6.1, in r²SCAN, RPBE and PBEsol, all on that one structure, with a cutoff of 450 eV, real-space projectors, Gaussian smearing of 0.15 eV, a shifted 4×4 mesh, and the Coulomb kernel cut off across the vacuum. The PAW files are Cu, N_GW and H. Each energy is the difference of two self-consistent total energies, with and without the hole (ΔSCF). The hole is spherical and has no spin, and the rest of the core is frozen. The runs have no spin. The electron goes to the Fermi level. Our own classical correction, for a charge and its mirror image with the calculated dipole, takes out the repulsion of the hole's periodic images. Charges are Bader's, from critic2, and count the hole's own. They're only a rough guide to a shift, since a hole makes its atom's basin swell, and the border between two atoms of one element moves easily. So a species' gain of Bader electrons overstates what the hole draws from the slab, most of all where its atom is bonded to the surface. A bond here is a distance within about 0.4 Å of the sum of two covalent radii.", "scale": "The calculation gives only differences, so each functional is made to match one measured line of each element, which no shift depends on: N 1s at 405.52 eV in NH3 gas (as given by Jana and Herbert, 2023); Cu 2p3/2 at 932.7 eV from the Fermi level in copper (as given by the X-Ray Data Booklet).", "known_errors": "Our lab check was on faces of metals, clean and with atoms or small molecules. r²SCAN missed 19 measured shifts of the substrate's own top atoms by 0.07 eV on average, or 20% of their mean size (RPBE by 0.06 eV and PBEsol by 0.06 eV), and by 0.1 at most, and had the right sign in 15 of the 15 of 0.2 eV or more. It missed 34 binding energies by 0.20 eV on average, or 0.05% (RPBE by 0.26 eV and PBEsol by 0.27 eV), and by 0.7 at most. In a change of those from one species or surface to another it missed by 0.29 eV, or 23% of the changes' mean size. That met our own marks. On the molecules by which we chose the PAW files, r²SCAN's shifts differed on average from those of all-electron PySCF, whose whole core relaxes, by 0.04 eV for N (1%; 8 molecules; 0.02 eV in the final-state part alone) and 0.09 eV for Cu (16%; 3 molecules; 0.10 eV in the final-state part alone). In tests on Al, Cu or Ru, a line moved by 0.02 eV on average and 0.07 at most with the holes twice as far apart, at the same coverage (6 holes, in PBEsol); by 0.01 eV on average and 0.02 at most with a finer k-mesh (6 holes, in PBEsol); by 0.04 eV on average and 0.14 at most with a cutoff of 600 eV and exact projectors (6 holes, in r²SCAN). At the top of a tall species the holes' distance moved one by 0.11 eV. No thicker slab of a metal was tested. No shift of a surface species from a free molecule was checked against measurements, and such a one also has the error of the face's vacuum level. The lines are for this coverage, and include the field of the species in the other cells. In three PBEsol tests outside metals, a quarter of the coverage moved a line by 0.14 to 0.37 eV, or 14 to 27% of the species' change to the vacuum level. A line also depends on its structure: bonds 0.02 Å shorter moved one molecule's Hf 4f by 0.22 eV.", "substrate": {"about": "Its own lines are of a hole in a supercell of 64 atoms of the bulk crystal, at the slab's calculated lattice. The scales' crystals have lattices of their own, so even a pure metal's line can differ a little from the one that sets its scale.", "binding_energy_eV": {"Cu 2p3/2": {"r²SCAN": 932.8, "RPBE": 932.81, "PBEsol": 932.81}}, "clean_face's_work_function_eV": {"r²SCAN": 4.47, "RPBE": 4.26, "PBEsol": 4.56}, "work_function_with_the_species_in_r²SCAN_eV": 4.03}, "lines": [{"line": "N 1s", "atom": "N1", "which_is": "N in NH2, bonded to 2 H, and to 2 Cu of the surface", "atoms_like_it_with_itself": 2, "bond_lengths_ang": {"H": [1.01, 1.01], "surface Cu": [1.93, 1.94]}, "height_over_the_clean_face's_outermost_heavy_atom_ang": 1.5, "binding_energy_eV": {"r²SCAN": 397.67, "RPBE": 397.74, "PBEsol": 397.8}, "shifts": [{"from": "free N2H4's N bonded to 2 H and N", "eV": {"r²SCAN": -3.81, "RPBE": -3.92, "PBEsol": -3.65}, "initial-state_part_in_r²SCAN_eV": 0.04, "final-state_part_in_r²SCAN_eV": -3.85}], "in_r²SCAN": {"bader_charge_without_and_with_the_hole_e": [-1.24, -1.3], "species'_gain_of_bader_electrons_with_the_hole": 0.55, "correction_for_the_hole's_images_already_included_eV": -0.02}}, {"line": "Cu 2p3/2", "atom": "Cu2", "which_is": "surface Cu bonded to 7 Cu, and to N of the species", "atoms_like_it_with_itself": 4, "bond_lengths_ang": {"Cu": "2.50 to 2.57", "species N": [1.94]}, "height_over_the_clean_face's_outermost_heavy_atom_ang": 0.1, "binding_energy_eV": {"r²SCAN": 932.3, "RPBE": 932.33, "PBEsol": 932.33}, "shifts": [{"from": "the substrate's own line", "eV": {"r²SCAN": -0.51, "RPBE": -0.48, "PBEsol": -0.48}, "initial-state_part_in_r²SCAN_eV": -0.44, "final-state_part_in_r²SCAN_eV": -0.07}], "in_r²SCAN": {"bader_charge_without_and_with_the_hole_e": [0.23, 0.71], "correction_for_the_hole's_images_already_included_eV": 0.0}}], "agreement_of_the_functionals": {"shifts_whose_sign_they_agree_on": 2, "shifts_whose_sign_they_disagree_on": 0, "their_mean_span": "0.15 eV, or 7% of the shifts' mean size"}, "clean_face's_top_atoms'_binding_energies_in_r²SCAN_eV": ["Cu bonded to 7 Cu, 0.0 Å deep: 932.38", "Cu bonded to 11 Cu, 1.1 Å deep: 932.71", "Cu bonded to 12 Cu, 2.5 Å deep: 932.77"], "structure": {"about": "In Å, with z along the outward normal. The atoms with lines are numbered, and the rest of the species and the slab's nearest atoms follow.", "cell_ang": [[10.07, 0.0, 0.0], [0.0, 10.681, 0.0], [0.0, 0.0, 19.0]], "atoms": ["N1 0.00 0.00 0.00", "Cu2 -3.77 3.46 -1.44", "N -2.48 3.36 0.00", "H -2.49 2.50 0.53", "H -2.48 4.14 0.65", "H 0.00 -0.78 0.65", "H 0.01 0.86 0.53", "Cu -1.21 3.46 -1.45", "Cu -1.27 -0.10 -1.45", "Cu 1.30 -0.10 -1.44", "Cu -5.01 1.69 -2.70", "Cu -5.01 5.23 -2.69", "Cu -6.28 3.46 -1.57", "Cu -3.76 3.46 -3.96", "Cu -2.50 5.25 -2.73", "Cu -2.50 1.66 -2.74", "Cu 0.02 1.69 -2.74", "Cu 0.03 -1.89 -2.73", "Cu -3.75 7.03 -1.57", "Cu -3.77 -0.11 -1.58", "Cu -6.27 3.46 -4.01", "Cu -1.24 3.46 -3.97", "Cu 1.29 3.47 -1.58"]}, "run_times": ["the ground state of a slab in VASP, in PBEsol and then RPBE and then r²SCAN (78 atoms): 2,132 s on 16 vCPUs (AMD EPYC).", "a core hole of a slab in VASP, in PBEsol and then RPBE and then r²SCAN, 2 runs (78 atoms): 1,667 to 2,038 s each on 16 vCPUs (AMD EPYC, Intel Xeon)."]}